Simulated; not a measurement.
{"formula": "La2BiCuS5", "space_group": "Pnma", "property": "refractive index and optical absorption", "method": {"name": "r²SCAN by independent particles, moved to HSE06's gap, without excitons, local fields, phonons or spin–orbit coupling", "program": "dft", "known_error": "In our tests on 54 crystals with direct gaps over 1.2 eV, it missed the refractive index measured below the gap by 3% on average, while Abbe numbers were about a quarter too high, and absorption near the edge was often only half the measured."}, "notes": ["If p, d or f levels of Bi form a band edge, spin–orbit coupling mixes them, which can brighten a weak or forbidden transition, though not one that parity forbids, and can shrink the spread between polarisations. r²SCAN misplaces the f levels of La, so the transitions from or to them are unreliable.", "The onsets share the error of HSE06's gap. In our tests on 80 compounds of Cu or Ag, HSE06 missed the measured gap by 0.35 eV on average, and was usually too narrow.", "The remaining notes are on the crystal's structure and ground state.", "r²SCAN puts Cu's and Ag's filled d levels too high, so such a compound's gap is typically 0.6 to 1.1 eV too narrow, and can close."], "caution": "Some of these results are doubtful; see the notes after them.", "structure": {"cell": {"a": 12.06, "b": 3.998, "c": 17.075}, "sites": [["La", "4c", 0.0352, 0.25, 0.1733], ["La", "4c", 0.3741, 0.25, 0.0971], ["Bi", "4c", 0.2996, 0.25, 0.8629], ["Cu", "4c", 0.4099, 0.25, 0.4972], ["S", "4c", 0.0102, 0.25, 0.7017], ["S", "4c", 0.0854, 0.25, 0.9262], ["S", "4c", 0.106, 0.25, 0.4687], ["S", "4c", 0.2624, 0.25, 0.2655], ["S", "4c", 0.3087, 0.25, 0.6095]], "relaxed_in": "r²SCAN", "starting_structure": "a calculated one from the Materials Project"}, "values": {"refractive_index_at_long_wavelengths": 2.97, "electronic_permittivity": 8.82, "refractive_index_at_589_nm": 3.4, "refractive_index_at_589_nm_by_polarisation": {"along a": 3.55, "along b": 3.31, "along c": 3.33}, "birefringence_at_long_wavelengths": 0.09, "birefringence_at_589_nm": 0.244, "abbe_number": null, "onset_of_direct_absorption_at_1_per_μm_eV": 1.95, "onset_above_band_gap_eV": 0.25, "onset_of_direct_absorption_at_10_per_μm_eV": 2.61, "direct_absorption_at_589_nm_per_μm": 1.0, "efficiency_of_an_ideal_solar_cell_0.5_μm_thick_by_direct_absorption_percent": 20.0}, "ground_state": {"method": "r²SCAN", "program": "dft", "energy_above_hull_meV_per_atom": 0, "magnetic_order": "none"}, "notes_on_the_results": {"notes": ["Every transition is moved up by 0.46 eV, which makes the least direct gap 1.70 eV, as in HSE06. That is also its band gap.", "The transition across r²SCAN's least direct gap, at Γ, is forbidden or nearly so: its Kane energy 2|p|²/m is under 0.01 eV. The first transition at that point whose mean Kane energy is 1 eV or more lies 0.73 eV higher.", "Some polarisation reaches 1 per μm at 1.85 eV, and at 2.36 eV all of them do, a spread of 0.51 eV. By axis, it is first reached at 1.85 eV along a, 1.94 eV along b and 2.23 eV along c. In between, the strongest absorption falls back to 1.4 per μm, at 1.95 eV.", "Up to 9 eV, the mean ε₂, smoothed, has a peak of 12 at 4.5 eV.", "Light of 589 nm lies above the direct gap, so the index there is the real part of a complex one, which we haven't tested and which can change fast with the wavelength. The mean index rises by 0.4780 from 656 to 486 nm, for an Abbe number of 5.0, which doesn't count, since the crystal absorbs at or near those wavelengths.", "Sunlight (AM1.5G) offers 22.3 mA/cm² above the band gap of 1.70 eV, of which a film 500 nm thick on a mirror, with no reflection at its front, absorbs 15.6. With only the radiative loss of a perfect absorber with that gap, a film's efficiency would be 20.0%.", "Spin–orbit coupling, which is left out, narrows the least direct gap by 0.09 eV, and may move the onsets by as much."]}, "run_times": {"this_property": ["HSE06 single point with band energies (36 atoms, 10 k-points, bands at 6 k-points): 71 s on 32 vCPUs (AMD EPYC).", "r²SCAN single point with independent-particle optics, 2 runs (36 atoms, 24 k-points): 42 s (1 k-point for the optics, 148 empty bands) and 16 min (248 empty bands) on 16 vCPUs (AMD EPYC).", "Together these used 5.0 vCPU-hours."]}}